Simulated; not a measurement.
{"what": "The least recoil energy that knocks HCl off a surface, as in sputtering and in the ion step of plasma atomic layer etching", "surface": "a rearranged form of amorphous Al₂O₃ with OH, then modified (added HCl: 8 in the cell, or 7.2 per nm²)", "kick": "It's given to the group HCl, led by its Cl, along the outward normal.", "series": "Other records change the material, its ending, the modifier, its coverage, the kicked atoms or the angle.", "method": "Born–Oppenheimer molecular dynamics in plane-wave PAW DFT, with r²SCAN in VASP, a cutoff of 400 eV and no dipole correction. It has Γ alone, Gaussian smearing of 0.08 eV, whose free energy it follows, and the PAW files Al, Cl, H and O.", "search": "The kicked atoms are given one common velocity, and the rest start still, at 0 K. Velocity Verlet moves them on VASP's forces, with no thermostat and a time step that keeps each move under about 0.1 Å. As bonds stretch, the electrons are solved again from spin-polarised starts, and a lower state is taken. A trial near the threshold then goes back to about where that state became the lower. The energy that it still gains is added to the outward motion of the kicked atoms and their ligands. A trial ends once the leading atom has turned back, or has come clear, with whatever it carries, by 2.5 Å more than the covalent radii's sum and at least 4 Å, or by 0.8 Å less once it's over the whole slab and pulled by under 0.2 eV/Å. One that does neither in 1.6 ps or 700 steps, or that nears the slab's next image, counts as not leaving. One that is clear counts as leaving if it has energy to spare. That is its kinetic energy along the normal, less the binding that remains and the numerical drift of the total energy, of which a hot molecule, or one with atoms that weren't kicked, is charged only its rise's share. The binding comes from the slab and the fragment calculated apart, each neutral and as it stands. Kicks are tried until one that takes it off and one that doesn't lie within 6%. That assumes that a stronger kick never does less, which can fail where the atom runs into others or can take them with it. Where that seemed likely, a weaker kick was tried too.", "limits": "This is one site and one direction, and counts only the first flight. What leaves is taken to be neutral, and the electrons stay in their lowest state that was found. Their total spin is free to change, which a real flight may be too quick for, and would then cost more. There are no vibrations, which would spread the threshold, and no spin–orbit coupling, which would lower it for a heavy open-shell atom. It isn't the ion energy at which sputtering begins, since an ion passes on only part of its energy, and that has to be turned outwards.", "check_against_measurements": "Three thresholds in r²SCAN were checked against electron-beam damage. A threshold's largest part is the energy to free an atom, which was checked by 24 elements' cohesive energies, without zero-point or spin–orbit terms. In r²SCAN those are a mean of 0.36 eV (6%) off, and the differences between elements 0.51 eV (25%), of which 94% have the right sign. The three thresholds meet the marks that were set beforehand, and those differences miss theirs, of 20%. Neither check has a surface of this sort, so it's unchecked.", "slab": "Al₃₆Cl₈H₂₂O₆₁, over 111 Å². The slab was cut from a glass that the learned potential PET-MAD-S 1.6 quenched from the melt, and that r²SCAN+rVV10 relaxed to zero stress. Its lower part is held, and carries three split water molecules. That potential placed the water, and annealed the slab, and r²SCAN+rVV10 then chose among several forms. This is one patch of 1.1 nm² of one glass, whose sites differ from each other and from other patches'. All that, and any count in its name, describes the surface as it was first made. A further search with nothing added, on learned potentials and then in DFT, found a rearranged form, which is the start here. Its energy against the first, in eV a cell, is -0.96 in r²SCAN+rVV10, -0.97 in RPBE and -1.06 in rev-vdW-DF2. Back bonds broken: 7 Al–O. New ones: 8 Al–O. It has 2 fewer OH and 1 more H₂O. Some H has gone into the slab, down to 3.7 Å under its top cation. A real surface needn't have this form. The modified layer is the lowest, in r²SCAN+rVV10 in our DFT code, of those that learned potentials proposed after 10,023 trial structures. A plasma leaves a layer that is less ordered, and often thicker. Its lattice is r²SCAN+rVV10's, from our DFT code. Its free atoms were relaxed in r²SCAN in VASP, to a largest force of 0.04 eV/Å.", "threshold_in_r²SCAN": {"eV": 0.318, "between_eV": [0.3162, 0.3336], "found": "where the spare energy vanishes, by interpolation", "the_Cl_leaves_just_above_it_as": "HCl", "ratio_to_the_frozen_removal_energy": 0.87}, "the_kicked_atoms": {"about": "In r²SCAN, before the kick. Bonds are judged by distance, up to 1.25 times the covalent radii's sum, but none is counted between a compound's cations, and only one for an H on a non-metal. Bader's charges scatter by about 0.1 e between like atoms.", "kicked_mass_Da": 36.5, "depth_of_the_Cl_under_the_highest_atom_Å": 0.0, "bonds_to_the_rest_Å": "none", "bonds_within_the_group_Å": {"Cl–H": [1.3]}, "nearest_contact": "H–Cl, at 2.18 Å. With no bond by that rule, it may still be held by its charge or by hydrogen bonds.", "Bader_charges_e": {"the_kicked_Cl": -0.42, "the_whole_group": -0.01}, "the_slab's_gap_on_these_k_points_eV": 4.5}, "frozen_removal_energy": {"about": "The energy to take the kicked atoms far away with every atom frozen, theirs and the slab's, as single points on the r²SCAN structure. The slab and the free atoms are each neutral, and each the lowest that a few starting spins led to. The other methods start from r²SCAN's electronic states, and only rVV10 has long-range dispersion. Nothing relaxes, so it's more than a desorption energy.", "eV": {"r²SCAN": 0.36, "r²SCAN+rVV10": 0.47, "PBEsol": 0.4, "RPBE": 0.13, "HSE06": 0.28}, "the_methods": "agree that it costs energy", "spread_eV": 0.34, "spread_%_of_r²SCAN's": 92.3, "moments_in_r²SCAN_μB": {"free HCl": 0, "the slab that is left": 0.0}}, "trials_in_r²SCAN": [{"kick_eV": 0.3162, "outcome": "HCl comes clear, but would fall back", "after_fs": 337, "steps_calculated": 225, "highest_rise_of_the_group's_centre_Å": 2.95, "kinetic_energy_along_the_normal_eV": 0.07, "binding_that_remains_eV": 0.06, "spare_eV": 0.0, "drift_of_the_total_energy_%_of_the_kick": 4.8}, {"kick_eV": 0.3336, "outcome": "HCl leaves", "after_fs": 301, "steps_calculated": 201, "highest_rise_of_the_group's_centre_Å": 2.84, "kinetic_energy_along_the_normal_eV": 0.09, "binding_that_remains_eV": 0.06, "spare_eV": 0.02, "drift_of_the_total_energy_%_of_the_kick": 3.8}, {"kick_eV": 0.4866, "outcome": "HCl leaves", "after_fs": 201, "steps_calculated": 134, "highest_rise_of_the_group's_centre_Å": 2.66, "kinetic_energy_along_the_normal_eV": 0.25, "binding_that_remains_eV": 0.06, "spare_eV": 0.18, "drift_of_the_total_energy_%_of_the_kick": 2.2}, {"kick_eV": 0.811, "outcome": "HCl leaves", "after_fs": 133, "steps_calculated": 89, "highest_rise_of_the_group's_centre_Å": 2.5, "kinetic_energy_along_the_normal_eV": 0.57, "binding_that_remains_eV": 0.06, "spare_eV": 0.5, "drift_of_the_total_energy_%_of_the_kick": 1.2}], "the_slowest_flight_that_left": {"about": "In r²SCAN, after the kick of 0.3336 eV. The rise, the kinetic energy and the pull are along the normal, for the centre of mass of the kicked atoms with any ligands that hung on them, less any that have broken away. Their moment is that within the PAW spheres, which hold only part of it.", "columns": ["fs", "rise_Å", "kinetic_energy_eV", "the_cell's_potential_energy_eV", "pull_back_eV_per_Å", "moment_μB"], "rows": [[40.3, 0.52, 0.28, 0.05, 0.16, 0.0], [83.8, 1.01, 0.21, 0.12, 0.13, 0.0], [134.8, 1.5, 0.16, 0.13, 0.08, 0.0], [191.8, 2.0, 0.13, 0.17, 0.04, 0.0], [254.8, 2.5, 0.11, 0.18, 0.04, 0.0]], "hardest_pull_eV_per_Å": 0.17, "at_a_rise_of_Å": 0.61, "as_HCl_comes_clear": {"angle_from_the_normal_deg": 23, "kinetic_energy_of_its_sideways_motion_eV": 0.02, "kinetic_energy_of_its_rotation_and_vibration_eV": 0.0, "kinetic_energy_of_the_slab_eV": 0.03, "largest_move_of_an_atom_of_the_slab_Å": 1.07}}, "tests_of_the_method": {"The frozen removal energy in r²SCAN on a shifted 2×2 mesh": {"eV": 0.36, "difference_eV": 0.0, "difference_%": 0.0}}, "structure": {"about": "In Å, with atoms counted from 0.", "cell": [[10.363, 0.0, 0.0], [-0.074, 10.699, 0.0], [0.0, 0.0, 27.8]], "symbols": ["Al", "Al", "O", "O", "O", "Al", "O", "Al", "O", "O", "O", "Al", "O", "O", "O", "Al", "O", "Al", "Al", "Al", "Al", "O", "O", "O", "O", "Al", "O", "O", "O", "Al", "O", "Al", "O", "Al", "Al", "O", "O", "O", "O", "Al", "O", "O", "Al", "O", "H", "H", "O", "H", "H", "O", "H", "H", "Al", "Al", "O", "O", "O", "O", "O", "Al", "O", "Al", "Al", "O", "O", "Al", "O", "Al", "Al", "Al", "O", "Al", "O", "O", "Al", "O", "O", "Al", "Al", "O", "Al", "O", "Al", "Al", "Al", "Al", "Al", "O", "O", "O", "O", "O", "O", "O", "O", "O", "O", "O", "O", "H", "O", "O", "O", "O", "Cl", "H", "Cl", "H", "H", "Cl", "Cl", "H", "Cl", "H", "H", "H", "H", "H", "H", "H", "Cl", "Cl", "H", "H", "H", "Cl", "H"], "positions": [[1.776, 5.05, 4.104], [1.059, 2.227, 4.485], [7.309, 9.059, 3.923], [9.895, 2.857, 3.856], [2.843, 6.349, 4.106], [8.641, 10.293, 4.097], [2.407, 3.369, 4.13], [9.449, 4.684, 4.081], [7.394, 1.112, 4.008], [9.609, 8.793, 4.656], [0.419, 4.942, 5.326], [3.141, 7.388, 5.432], [5.21, 2.731, 4.013], [3.776, 9.044, 5.201], [1.708, 0.529, 4.281], [8.071, 7.672, 4.858], [9.387, 0.712, 5.424], [8.473, 2.212, 4.85], [3.864, 3.176, 5.336], [5.698, 9.097, 4.78], [2.936, 10.63, 5.5], [1.593, 7.613, 6.329], [4.031, 1.361, 5.509], [7.882, 4.029, 4.639], [8.667, 6.339, 3.703], [10.305, 8.272, 6.16], [9.011, 7.104, 6.36], [6.329, 7.542, 5.528], [4.096, 6.629, 6.674], [0.954, 4.024, 6.782], [0.801, 2.328, 6.245], [0.226, 0.58, 6.739], [2.728, 4.054, 6.619], [5.694, 1.061, 4.626], [6.879, 4.149, 6.114], [1.936, 10.629, 6.955], [9.971, 9.604, 7.252], [5.972, 10.427, 5.972], [5.134, 4.168, 6.174], [5.875, 6.843, 7.183], [7.274, 5.504, 7.122], [7.605, 2.534, 6.503], [4.009, 4.947, 7.604], [0.467, 5.129, 2.828], [0.559, 4.656, 2.0], [9.216, 6.821, 3.071], [5.081, 10.394, 3.52], [5.632, 10.403, 2.731], [5.85, 3.325, 3.611], [9.748, 10.666, 2.761], [9.607, 0.713, 2.198], [1.074, 0.032, 3.696], [8.944, 5.971, 7.78], [1.788, 7.211, 8.076], [9.983, 4.455, 7.888], [5.227, 5.826, 8.601], [2.487, 5.672, 8.56], [9.788, 1.301, 8.271], [0.087, 7.059, 8.503], [6.035, 10.058, 7.65], [4.164, 3.346, 8.654], [10.095, 4.304, 9.715], [2.729, 10.288, 8.49], [8.639, 5.647, 9.689], [2.463, 8.602, 9.047], [9.161, 10.031, 8.774], [6.239, 8.365, 8.167], [8.005, 1.805, 8.074], [6.196, 2.903, 10.684], [0.562, 1.654, 9.857], [4.548, 10.486, 8.608], [5.11, 5.982, 10.3], [2.243, 11.676, 9.422], [6.956, 2.564, 9.191], [3.119, 2.548, 9.913], [3.205, 3.975, 11.094], [8.669, 8.543, 9.645], [6.951, 8.431, 9.806], [2.668, 8.178, 10.895], [7.605, 0.042, 8.29], [8.876, 2.73, 12.217], [-0.762, 2.774, 10.578], [2.26, 5.232, 10.264], [4.892, 0.107, 10.36], [6.023, 12.809, 13.631], [9.853, 7.078, 10.232], [7.53, 5.789, 11.403], [1.546, 12.445, 11.648], [10.972, 5.565, 10.662], [3.466, 6.579, 10.769], [3.678, -0.964, 11.173], [7.071, 2.287, 12.143], [8.451, 4.496, 12.321], [8.93, 6.97, 11.814], [1.427, 3.305, 9.483], [9.29, 0.983, 12.733], [4.71, 1.808, 10.686], [6.069, 4.639, 10.981], [6.393, 7.108, 10.736], [5.065, 2.988, 8.537], [10.198, 10.639, 10.15], [0.838, 8.215, 11.078], [6.316, 9.909, 10.677], [6.655, 6.303, 13.127], [1.414, 0.025, 14.45], [1.92, -1.144, 14.008], [8.083, 5.469, 15.863], [0.686, 8.024, 12.022], [6.954, 5.895, 13.962], [7.403, 12.795, 15.265], [7.658, 9.288, 13.224], [8.658, 0.208, 12.82], [2.7, 7.978, 13.277], [9.188, 4.963, 12.75], [1.218, 13.089, 12.348], [6.67, 9.831, 11.623], [7.833, 14.892, 15.666], [6.649, 7.269, 13.276], [9.994, 0.837, 13.397], [3.663, 4.0, 11.958], [4.834, 11.021, 13.667], [4.638, 14.431, 13.853], [10.574, -0.735, 10.781], [8.667, 7.774, 12.312], [1.815, 11.651, 12.143], [10.607, 3.316, 13.67], [3.822, -0.891, 12.144]], "held_atoms": [0, 1, 2, 3, 4, 5, 6, 7, 8, 9, 10, 11, 12, 13, 14, 15, 16, 17, 18, 19, 20, 21, 22, 23, 24, 25, 26, 27, 28, 29, 30, 31, 32, 33, 34, 35, 36, 37, 38, 39, 40, 41, 42, 43, 44, 45, 46, 47, 48, 49, 50, 51], "kicked_atoms": [106, 116], "direction_of_the_kick": [0, 0, 1], "moves_of_over_0.2_Å_by_the_end_of_the_trial_at_0.3336_eV": {"Cl 104": [-0.07, -0.07, 0.19], "Cl 106": [-0.44, -0.28, 2.85], "H 108": [-0.96, -0.15, -0.44], "Cl 109": [0.04, 0.28, 0.0], "H 116": [-0.21, 0.04, 2.21], "H 117": [0.08, -0.1, 0.16], "Cl 120": [-0.07, 0.21, 0.09], "Cl 121": [0.03, 0.2, 0.01]}}, "run_times": ["r²SCAN relaxation in VASP (127 atoms): 1,350 s on 32 vCPUs (AMD EPYC).", "single point in VASP (r²SCAN), 8 runs (125 to 127 atoms): 72 to 192 s each on 32 vCPUs (AMD EPYC, Intel Xeon).", "single points of a free atom or molecule in VASP, in several spin states (r²SCAN), 5 runs (2 atoms): 42 to 73 s each on 16 vCPUs (AMD EPYC, Intel Xeon).", "a leg of a r²SCAN trajectory in VASP, 4 runs (127 atoms): 2,150 to 3,875 s each on 32 vCPUs (AMD EPYC, Intel Xeon).", "single points in VASP (r²SCAN, r²SCAN+rVV10, PBEsol, RPBE), 2 runs (125 to 127 atoms): 213 to 235 s each on 32 vCPUs (AMD EPYC, Intel Xeon).", "single points of a free atom or molecule in VASP, in several spin states (r²SCAN, r²SCAN+rVV10, PBEsol, RPBE) (2 atoms): 65 s on 16 vCPUs (AMD EPYC).", "r²SCAN single point in VASP, with Bader's charges by critic2 (127 atoms): 114 s on 32 vCPUs (AMD EPYC).", "single points in VASP (r²SCAN, HSE06), 2 runs (125 to 127 atoms): 343 to 1,004 s each on 32 vCPUs (AMD EPYC, Intel Xeon).", "single points of a free atom or molecule in VASP, in several spin states (r²SCAN, HSE06) (2 atoms): 59 s on 16 vCPUs (AMD EPYC)."]}